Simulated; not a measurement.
{"formula": "Bi2Ge3O9", "space_group": "P6_3/m", "property": "band gap under pressure", "method": {"name": "r²SCAN, from cells of slightly less and more volume with the shape and atoms relaxed, at 0 K", "program": "dft", "known_error": "In our tests of r²SCAN on nine mostly stiff crystals without moments, the gap's dE/d ln V was on average 1.0 eV from the measured one and its dE/dP 7 meV per GPa, though a soft crystal's error per GPa can be many times that."}, "notes": ["The slopes leave out spin–orbit coupling, which can change them.", "The remaining notes are on the crystal's structure and ground state.", "With spin–orbit coupling a gap in r²SCAN is usually too narrow, so it needn't be nearer the real one than the gap without."], "caution": "Some of these results are doubtful; see the notes after them.", "values": {"gap_slope_with_pressure_meV_per_GPa": -17.5, "gap_slope_with_log_volume_eV": 0.87, "least_direct_gap_slope_with_log_volume_eV": 0.87, "hydrostatic_bulk_modulus_GPa": 49.9}, "structure": {"cell": {"a": 7.002, "c": 9.903}, "sites": [["Bi", "4f", "1/3", "2/3", 0.0265], ["Ge", "6h", 0.2915, 0.0746, 0.25], ["O", "6h", 0.0663, 0.7999, 0.25], ["O", "12i", 0.0787, 0.6507, 0.603]], "relaxed_in": "r²SCAN", "starting_structure": "a measured one from the Crystallography Open Database"}, "ground_state": {"method": "r²SCAN", "program": "dft", "energy_above_hull_meV_per_atom": 21, "band_gap_eV": 3.71, "band_gap_with_spin_orbit_eV": 3.56, "magnetic_order": "none"}, "notes_on_the_results": {"notes": ["With 2% less and more volume (steps of 0.02 in ln V), and the shape and atoms relaxed, the pressure changes by +1.08 and −0.92 GPa, which is a bulk modulus of 49.9 GPa. Each 1% of volume changes a by 0.30% and c by 0.40%.", "The r²SCAN gap changes by −14 meV when squeezed and by +21 meV when stretched, so dE/d ln V is 0.87 eV and dE/dP is −17.5 meV per GPa.", "The gap stays direct, so the least direct gap has nearly the same slope.", "A slope of under 1 eV in the volume is within the method's error, so even its sign is unsure.", "The remaining notes are on the crystal's structure and ground state.", "Without spin–orbit coupling, a wide gap in r²SCAN of an oxide of Bi is typically within about 10% of the measured edge of absorption."]}, "run_times": {"this_property": ["r²SCAN relaxation in a fixed cell, 5 runs (28 atoms, 108 k-points): from 11 s (1 step) to 87 s (6 steps) on 16 vCPUs, summing to 3.7 min.", "r²SCAN single point with band energies, 3 runs (28 atoms, 48 k-points): from 7 s (bands at 28 k-points) to 8 s (bands at 42 k-points) on 16 vCPUs (AMD EPYC), summing to 22 s.", "Together these used 65 vCPU-minutes."]}}